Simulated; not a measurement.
{"formula": "TlMnNbTe3", "space_group": "P2_1/m", "property": "Bader charges", "method": {"name": "r²SCAN+rVV10, with Bader's analysis of the density", "program": "our DFT code", "known_error": "In our tests on over 100 crystals, our DFT code's and VASP's mean charges of an element differed by 0.01 e in the median, and by about 0.3 e at most, in perchlorates, where our DFT code's match a calculation with all the electrons."}, "notes": ["Sites are numbered by element in the order of the structure's list, and are given only where an element's atoms differ by 0.05 e or more.", "A Bader charge is not an oxidation state: in a salt it's usually smaller, and in an alloy it also counts how the atoms share the space.", "Our own script averages the atoms' charges, and gives any maximum of the density on a bond between two like atoms of a non-metal or metalloid to those atoms.", "Electrons between the atoms, as in an electride, count as an atom's unless the density has a maximum there.", "The values leave out spin–orbit coupling.", "The remaining notes are on the crystal's structure and ground state.", "r²SCAN+rVV10 can give a metal moments that are too large, or that the real one lacks, and can choose the wrong order."], "values": {"mean_charges_e": {"Tl": 0.49, "Mn": 0.69, "Nb": 1.17, "Te": -0.79}, "charges_of_unlike_sites_e": {"Te1": -0.75, "Te2": -0.86, "Te3": -0.74}, "mean_basin_volumes_Å3": {"Tl": 30.8, "Mn": 14.5, "Nb": 16.5, "Te": 35.6}}, "structure": {"cell": {"a": 8.512, "b": 3.952, "c": 10.886, "beta": 113.03}, "sites": [["Tl", "2e", -0.0054, 0.25, 0.2081], ["Mn", "2e", 0.4602, 0.25, 0.8787], ["Nb", "2e", 0.5397, 0.25, 0.3299], ["Te", "2e", 0.2081, 0.25, 0.6392], ["Te", "2e", 0.3056, 0.25, 0.0558], ["Te", "2e", 0.6754, 0.25, 0.6199]], "relaxed_in": "r²SCAN+rVV10", "starting_structure": "a calculated one from the Open Quantum Materials Database"}, "ground_state": {"method": "r²SCAN+rVV10", "program": "our DFT code", "energy_above_hull_meV_per_atom": 43, "magnetic_order": "antiferromagnetic"}, "run_times": {"this_property": ["Our DFT code, r²SCAN+rVV10 single point with Bader charges (24 atoms, 140 k-points, spin-polarised): 3.2 min on 16 vCPUs (Intel Xeon)."]}}